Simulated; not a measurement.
{"formula": "CaSn2As2", "space_group": "R-3m", "property": "optical response and colour of a metal", "method": {"name": "r²SCAN+rVV10", "program": "dft", "known_error": "In our tests on 21 metals, its reflectance near 633 nm missed the measured one by 4 percentage points in the median, but by 19 to 28 in copper, TiN and AuAl₂, and in an earlier test by 38 in VN."}, "notes": ["The spectrum is that of independent particles, without local fields or spin–orbit coupling. The free electrons' damping isn't calculated, but taken as 0.1 eV. The transitions between bands are smeared by 0.1 eV, and their lifetimes, which would smooth peaks and dips, are left out.", "A reflectance is a flat surface's at normal incidence, and the colour is that of its mirror reflection in daylight. They and ε are means over polarisations. The film is free-standing and has that mean ε, and the sunlight is AM1.5G. The sphere is far smaller than the wavelength, and a value for a range is a mean over photon energy."], "caution": "Some of these results are doubtful; see the notes after them.", "values": {"unscreened_plasma_energy_of_free_electrons_eV": null, "polarisation_of_plasmon_and_onset": "none, as they are those of the mean ε", "lowest_plasmon_eV": null, "interband_onset_eV": null, "reflectance_percent": {"450 nm": 54, "550 nm": 46, "633 nm": 45, "650 nm": 45}, "permittivity_at_633_nm": {"ε1": 19, "ε2": 14}, "interband_ε2": {"0.5 eV": 3.2, "0.75 eV": 5.6, "1 eV": 8.9, "1.25 eV": 12, "1.5 eV": 13, "2 eV": 15, "3 eV": 29, "5 eV": 7.2}, "colour_CIELAB": {"L*": 74, "a*": 1, "b*": -7, "C*": 7}, "sunlight_absorbed_by_an_opaque_piece_percent": 53, "daylight_through_a_10_nm_film_percent": 23, "width_of_hyperbolic_range_eV": 0.0, "absorption_of_a_small_sphere_in_water_um2_per_um3": {"400 to 700 nm": 5.8, "700 to 1350 nm": 2.3}, "mean_interband_ε2_from_800_to_2500_nm": 9.1}, "structure": {"cell": {"a": 4.156, "c": 26.005}, "sites": [["Ca", "3a", 0, 0, 0], ["Sn", "6c", 0, 0, 0.2102], ["As", "6c", 0, 0, 0.403]], "relaxed_in": "r²SCAN+rVV10", "starting_structure": "a calculated one, made by putting other elements into a structure from the Materials Project or the Crystallography Open Database and relaxing it with the learned potential PET-OMat"}, "ground_state": {"method": "r²SCAN+rVV10", "program": "dft", "energy_above_hull_meV_per_atom": 0, "magnetic_order": "none"}, "notes_on_the_results": {"notes": ["In this method it is a semimetal, whose few free carriers depend on how the Fermi level is smeared. Their plasma energy comes out about 1.0 eV (1.1 across c and 0.8 along c), which is too rough to count as a value, and the plasmon gets none either.", "Up to 8 eV, the mean ε₂ of the transitions between bands has a local peak of 29 at 3.0 eV. It is already over 1 at 0.3 eV, the lowest energy that is looked at, so no onset is given.", "At 633 nm, depending on the polarisation, it reflects 47% across c and 42% along c, a contrast of 5 points.", "The absorption of a small sphere of it in water has no strong, clear peak between 0.5 and 5 eV, but rises to 39 μm² per μm³ by 5 eV. The sphere's plasmon needs ε₁ near −3.5 and a small ε₂.", "From 3.16 eV to 3.74 eV, ε₁ is negative for one polarisation and positive for another. But to count as hyperbolic it has to be larger in size than ε₂ in both, and no such range is 0.05 eV wide. Within that stretch it comes nearest at 3.51 eV, where ε is −8.1 + 25i across c and 9.6 + 30i along c."]}, "run_times": {"this_property": ["r²SCAN+rVV10 single point with independent-particle optics (5 atoms, 512 k-points, 42 empty bands, k·p interpolation between the k-points): 6.3 min on 4 vCPUs (AMD EPYC)."]}}